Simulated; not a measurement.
{"formula": "Ca2VN3", "space_group": "Cmc2_1", "property": "band gap", "method": {"name": "HSE06, without phonons or spin–orbit coupling, but for the values that name the coupling", "program": "dft", "known_error": "In our tests on 150 semiconductors to which it gave 1 to 4 eV, HSE06 missed the measured gap by 0.3 eV on average, and was up to about 1 eV too narrow in ionic ones."}, "notes": ["HSE06's band edges were sought on its k-mesh, at points where the ground state's bands lie at or near their edges, and where its own levels pointed to a narrower gap. So a place that symmetry doesn't fix is usually taken from those bands, and is only rough.", "Coordinates of k are in the reciprocal axes of the conventional cell."], "caution": "The crystal's structure or ground state is in some doubt; see the notes after the results.", "structure": {"cell": {"a": 10.998, "b": 6.389, "c": 5.137}, "sites": [["Ca", "8b", 0.1598, 0.1748, 0], ["V", "4a", 0, 0.342, 0.4656], ["N", "4a", 0, 0.3947, 0.1184], ["N", "8b", 0.1363, 0.1962, 0.5207]], "relaxed_in": "r²SCAN", "starting_structure": "a guess, made by putting other elements into another crystal's structure, and relaxing or resizing it with learned potentials"}, "values": {"band_gap_eV": 2.95, "gap_type": "indirect", "valence_top_at": "near k = (0, 0.56, 0)", "conduction_bottom_at": "zone-boundary point k = (1, 0, 0)", "least_direct_gap_eV": 3.07, "least_direct_gap_at": "near k = (1, 0.25, 0)", "band_gap_with_spin_orbit_eV": 2.94}, "ground_state": {"method": "r²SCAN", "program": "dft", "energy_above_hull_meV_per_atom": 50, "band_gap_eV": 2.11, "magnetic_order": "none"}, "notes_on_the_results": {"notes": ["The gap with spin–orbit coupling is HSE06's, less the 0.01 eV that the coupling takes from the gap in r²SCAN on this structure.", "The remaining notes are on the crystal's structure and ground state.", "The crystal lies 50 meV per atom above another structure of this formula, a measured one (COD 8100807) in space group C2/c."]}, "run_times": {"this_property": ["HSE06 single point with band energies (12 atoms, 75 k-points, bands at 7 k-points): 25 s on 16 vCPUs (Intel Xeon).", "r²SCAN+SOC single point with band energies (12 atoms, 75 k-points, with a search for the band edges over many further k-points): 34 s on 16 vCPUs (Intel Xeon).", "Together these used 16 vCPU-minutes.", "Of these, the runs added for a study of the band edges with spin–orbit coupling (methods run: r²SCAN+SOC) used 9.1 vCPU-minutes.", "A calculation may also rest on runs that weren't added for it."]}}